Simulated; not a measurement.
{"formula": "Ag8Zn4Ga", "space_group": "C2/m", "property": "optical response and colour of a metal", "method": {"name": "r²SCAN", "program": "dft", "known_error": "In our tests on 21 metals, its reflectance near 633 nm missed the measured one by 4 percentage points in the median, but by 19 to 28 in copper, TiN and AuAl₂, and in an earlier test by 38 in VN."}, "notes": ["The spectrum is that of independent particles, without local fields or spin–orbit coupling. The free electrons' damping isn't calculated, but taken as 0.1 eV. The transitions between bands are smeared by 0.1 eV, and their lifetimes, which would smooth peaks and dips, are left out.", "A reflectance is a flat surface's at normal incidence, and the colour is that of its mirror reflection in daylight. They and ε are means over polarisations. The film is free-standing and has that mean ε, and the sunlight is AM1.5G. The sphere is far smaller than the wavelength, and a value for a range is a mean over photon energy.", "r²SCAN puts the filled d bands of Ag too high, so any transitions from them begin too low, in a true metal by some tenths of an eV.", "The lowest plasmon is taken as the first energy at which ε₁ rises through zero with an ε₂ under 2, or under 5 if that zero is sharp."], "structure": {"cell": {"a": 9.001, "b": 4.148, "c": 11.341, "beta": 96.93}, "sites": [["Ag", "4i", 0.0747, 0, 0.7703], ["Ag", "4i", 0.2404, 0, 0.316], ["Ag", "4i", 0.3093, 0, 0.0744], ["Ag", "4i", 0.4449, 0, 0.6108], ["Zn", "4i", 0.1441, 0, 0.5398], ["Zn", "4i", 0.3843, 0, 0.8408], ["Ga", "2a", 0, 0, 0]], "relaxed_in": "r²SCAN", "starting_structure": "a calculated one from the Alexandria database"}, "values": {"unscreened_plasma_energy_of_free_electrons_eV": 7.54, "least_unscreened_plasma_energy_over_polarisations_eV": 7.15, "polarisation_of_plasmon_and_onset": "none, as they are those of the mean ε", "lowest_plasmon_eV": null, "interband_onset_eV": null, "reflectance_percent": {"450 nm": 72, "550 nm": 75, "633 nm": 78, "650 nm": 79}, "permittivity_at_633_nm": {"ε1": -17, "ε2": 12}, "interband_ε2": {"0.5 eV": 124, "0.75 eV": 42, "1 eV": 20, "1.25 eV": 14, "1.5 eV": 13, "2 eV": 11, "3 eV": 6.3, "5 eV": 3.4}, "plasmonic_quality_−ε1/ε2_at_633_nm": 1.4, "colour_CIELAB": {"L*": 90, "a*": 0, "b*": 3, "C*": 3}, "sunlight_absorbed_by_an_opaque_piece_percent": 18, "daylight_through_a_10_nm_film_percent": 29, "width_of_hyperbolic_range_eV": 0.0, "absorption_of_a_small_sphere_in_water_um2_per_um3": {"400 to 700 nm": 17, "700 to 1350 nm": 1.8}, "mean_interband_ε2_from_800_to_2500_nm": 33}, "ground_state": {"method": "r²SCAN", "program": "dft", "energy_above_hull_meV_per_atom": 33, "magnetic_order": "none"}, "notes_on_the_results": {"notes": ["The free electrons' plasma energy is 7.54 eV (7.7 nearly perpendicular to the ab plane, 7.7 along b and 7.2 at 9° from a). The mean ε₁ first rises through zero at 8.95 eV, but with an ε₂ of 2.0 that is too damped to count as a plasmon. With such a loss a zero counts only if its width is under a fifth of its energy, and this one's width is more than that energy. The mean ε has no plasmon up to 22 eV.", "The mean ε₂ of the transitions between bands is already over 1 at 0.3 eV, the lowest energy that is looked at, so no onset is given.", "At 633 nm, depending on the polarisation, the reflectance runs from 75 to 80%, a contrast of 4 points by the unrounded values.", "The absorption of a small sphere of it in water has no strong, clear peak between 0.5 and 5 eV, but rises to 129 μm² per μm³ by 5 eV. The sphere's plasmon needs ε₁ near −3.5 and a small ε₂."]}, "run_times": {"this_property": ["r²SCAN single point with independent-particle optics (13 atoms, 288 k-points, 144-point k-mesh for the optics, 173 bands, k·p interpolation between the k-points): 69 s on 16 vCPUs (AMD EPYC)."]}}